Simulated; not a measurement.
{"formula": "W2(HPO4)3(PO4)", "space_group": "P1", "property": "magnetic ground state among collinear orders", "method": {"name": "r²SCAN+U (U = 3 eV on W)", "program": "dft", "known_error": "On oxides and halides with a U in our tests, it told rightly whether a magnet has a net moment or is an antiferromagnet in 158 of 184, missed measured ordered moments by 0.3 μB on average, and gave an order to 10 of 11 that really have none. Its competing phases and elements may have used any of our builds. Put on one zero, their energies agreed within 0.13 meV per atom in nine of ten, but about one magnetic run in fifty ended in another state."}, "notes": ["The moments are spins alone, and a site's is that within a sphere whose radius is about 0.4 of its atom's shortest bond. That holds only a third to three quarters of a 4d or 5d ion's spin.", "A label such as W1 counts that element's sites, in the structure's order.", "The values with spin–orbit coupling rest on a further run, with no atom moved and the spins started along c. All the others leave it out.", "The gap in r²SCAN+U may be too narrow, but a U on Mo or W can also open a gap in a crystal that is really a metal.", "The magnetic orders were compared without spin–orbit coupling, which is strong on W, and can change which is lowest."], "caution": "Some of these results are doubtful; see the notes after them.", "values": {"magnetic_order": "ferromagnetic", "kind_of_order_is_decided_in_this_method": true, "net_moment_μB_per_formula_unit": 3.0, "magnetisation_T": 0.12, "site_moments_μB": {"W1": 0.93, "W2": 0.44}, "with_spin_orbit": {"sizes_of_spin_moments_μB": {"W": {"from": 0.43, "to": 0.91}}, "net_spin_moment_μB_per_formula_unit": 2.92}, "without_it_on_the_same_k_points": {"sizes_of_spin_moments_μB": {"W": {"from": 0.44, "to": 0.93}}, "net_spin_moment_μB_per_formula_unit": 3.0}, "list_of_orders": [{"order": "parallel spins", "energy_meV_per_magnetic_atom": 0}, {"order": "spins opposed in none of the W1–W1 pairs at 4.98 Å, 2/3 of the W1–W2 pairs at 5.60 Å and all of the W1–W1 pairs at 7.28 Å", "energy_meV_per_magnetic_atom": 0.8}, {"order": "spins opposed in none of the W1–W1 pairs at 4.98 Å, 1/3 of the W1–W2 pairs at 5.60 Å and all of the W1–W1 pairs at 7.28 Å", "energy_meV_per_magnetic_atom": 0.9}, {"order": "spins opposed in all of the W1–W1 pairs at 4.98 Å, none of the W1–W2 pairs at 5.60 Å and all of the W1–W1 pairs at 7.28 Å", "energy_meV_per_magnetic_atom": 1.3}]}, "structure": {"cell": {"a": 4.977, "b": 7.279, "c": 8.178, "alpha": 90.31, "beta": 90.47, "gamma": 104.61}, "sites": [["W", "1a", 0, 0, 0], ["W", "1a", 0.4989, 0.4958, 0.5037], ["H", "1a", 0.1426, 0.4309, 0.8944], ["H", "1a", 0.4541, 0.9839, 0.4886], ["H", "1a", 0.855, 0.5678, 0.1059], ["P", "1a", 0.1122, 0.7663, 0.3516], ["P", "1a", 0.3759, 0.7292, 0.8466], ["P", "1a", 0.6242, 0.2698, 0.1555], ["P", "1a", 0.8811, 0.2244, 0.6497], ["O", "1a", 0.0203, 0.7944, 0.1774], ["O", "1a", 0.1602, 0.3238, 0.5555], ["O", "1a", 0.1785, 0.8598, 0.8386], ["O", "1a", 0.2539, 0.5485, 0.9465], ["O", "1a", 0.2607, 0.9541, 0.4316], ["O", "1a", 0.2914, 0.6225, 0.3462], ["O", "1a", 0.3624, 0.1674, 0.0653], ["O", "1a", 0.4303, 0.6748, 0.6715], ["O", "1a", 0.5714, 0.3234, 0.3309], ["O", "1a", 0.6376, 0.8304, 0.9378], ["O", "1a", 0.7281, 0.0461, 0.5688], ["O", "1a", 0.7177, 0.381, 0.6576], ["O", "1a", 0.7417, 0.4508, 0.0549], ["O", "1a", 0.8234, 0.1405, 0.1622], ["O", "1a", 0.8423, 0.6745, 0.4478], ["O", "1a", 0.9816, 0.2063, 0.8256]], "relaxed_in": "r²SCAN+U (U = 3 eV on W)", "starting_structure": "a calculated one from the Alexandria database"}, "ground_state": {"method": "r²SCAN+U", "program": "dft", "energy_above_hull_meV_per_atom": 23}, "notes_on_the_results": {"notes": ["By their coarse meshes of k-points, the list's energies can be several meV off.", "This is the lowest state found from 17 collinear starts. The list's distances and energies, per W, are from rougher runs with fewer k-points, on the structure relaxed from parallel spins. With the full k-points, and relaxed only where that promised a gain, the best other state lies 0.8 meV per W higher. The list leaves out further states, from +1.1 up.", "The electrons with a U may settle in several states, and this is the lowest that a search found in this cell."]}}